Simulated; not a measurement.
{"material": "I4/mmm TiAl₃(001) on Pm-3m Ti₃AlC(100)", "family": "joints between two conductors", "design": {"substrate": "Ti3AlC", "film": "TiAl3", "fit": 1}, "method": "One abrupt interface between two stoichiometric slabs in vacuum, at 0 K, with the film strained to the substrate. Indices are on the axes of each space group's standard setting. Each crystal was relaxed beforehand in r²SCAN+rVV10 in VASP. The learned potential PET-MAD ranked its faces and endings, and with D3 chose the arrangement, and but for magnetic metals and some other magnets set the film's thinning and inner displacements and each slab's far face, which DFT holds as they are. r²SCAN+rVV10 in our DFT code (PAW, 480 eV, dipole correction) relaxed up to 6 Å on each side of the interface, and the same atoms of each slab alone, for up to three pairs of endings. The values are those of the pair with the highest work of separation less the cost of its two cuts, which is the potential's less what the bare slabs gain in DFT.", "check_against_measurements": {"summary": "The works were compared with published values for 30 pairs. The 6 pairs of solid elements, whose values rest on estimated surface energies, were 0.27 J/m² off (root mean square), but the 24 of a metal on a carbide, nitride or boride, mostly measured as liquid drops and then raised by 28% (the median by which the solid metals' calculated surface energies exceed their liquids' measured surface tensions), were 1.3 J/m² too high on average, and their differences hardly beat predicting none (1.15 against 1.26 J/m²). The work functions of 41 faces, nearly all of elements, were 0.31 eV off, and 0.11 eV too low on average. Works between other compounds, and the distance, are unchecked. About a fifth of the library was added after this comparison: most of its magnets, ordered alloys and semimetals, every crystal of over 24 atoms, and those with Pr, Nd or a noble gas.", "properties": {"work of separation": {"bar": "missed, with an error in a change of 1.18 J/m², against a bar of 0.45 and 1.44 for predicting no change", "least_change_taken_as_resolved": "1.45 J/m²"}, "contact potential": {"bar": "missed, with an error in a change of 0.41 eV, against a bar of 0.30 and 0.82 for predicting no change", "least_change_taken_as_resolved": "0.45 eV"}}}, "warnings": ["Nothing tests how far the two crystals would react in time, or whether this interface could be grown. Other faces, endings or oxygen contents can give very different values."], "substrate": {"formula": "Ti3AlC", "space_group": "Pm-3m", "lattice_lengths_A": [4.163, 4.163, 4.163], "face": "(100)", "cells_in_the_ending": 1, "outer_planes_before_relaxing": "Ti₂C, TiAl at 2.1 Å", "on_the_relaxed_bare_face": "each element's outermost atom lies at a depth of 0.0 Å for C, 0.3 Å for Ti and 2.2 Å for Al", "bare_work_function_eV": 4.38}, "film": {"formula": "TiAl3", "space_group": "I4/mmm", "lattice_lengths_A": [3.816, 3.816, 8.548], "face": "(001)", "cells_in_the_ending": 1, "outer_planes_before_relaxing": "TiAl, Al₂ at 2.1 Å", "on_the_relaxed_bare_face": "each element's outermost atom lies at a depth of 0.0 Å for Al and 0.1 Å for Ti", "note": "The lattice lengths are the unstrained crystal's, and the bare levels the strained film's.", "bare_work_function_eV": 4.46}, "fit": "5 cells of TiAl₃(001) on 4 of Ti₃AlC(100), with [2-10] along [010], in 69.3 Å² and 120 atoms; the film is strained by −2.4% and −2.4% in the plane and +0.9% along its normal", "values": {"work_of_separation_J_per_m2": 3.52, "shortest_distance_across_A": 2.06, "contact_potential_eV": 0.08}, "standard_errors": {}, "definitions": {"work_of_separation_J_per_m2": "The energy to part the interface into two relaxed slabs, with the film still strained.", "shortest_distance_across_A": "The shortest distance between an atom of the substrate and one of the film.", "contact_potential_eV": "The film's work function less the substrate's, on the bare faces that join."}, "search": ["the learned potential PET-MAD, with D3's dispersion, relaxed 32 placings of 4 pairs of endings, and has a work of separation of 3.71 J/m² for this one", "Ti₃AlC ends, before relaxing and in one cell of its face, in Ti₂C, TiAl at 2.1 Å", "TiAl₃ ends, before relaxing and in one cell of its face, in TiAl, Al₂ at 2.1 Å"], "other_endings": ["in the same DFT with TiAl₃ ending in Al₂, TiAl at 2.1 Å, which ranks 0.20 J/m² behind: contact potential −0.21 eV and work of separation 3.34 J/m², with a bare work function of 4.17 eV for TiAl₃ and Al–C nearest across (its joined cell's furthest atom, of Ti, moved 0.57 Å)", "in the same DFT with Ti₃AlC ending in TiAl, Ti₂C at 2.1 Å, which ranks 0.47 J/m² behind: contact potential +0.67 eV and work of separation 3.06 J/m², with a bare work function of 3.79 eV for Ti₃AlC and Al–Al nearest across (its joined cell's furthest atom, of Al, moved 0.45 Å)"], "bonding": "shortest distance across 2.06 Å (Al–C, the film's atom first); contacts within 1.17 times their covalent radii and 0.7 Å of both atoms' shortest: Al–C 1.4 per nm² at 2.06 Å, Ti–C 7.2 per nm² at 2.11–2.59 Å, Ti–Ti 17.3 per nm² at 2.67–3.26 Å, Al–Ti 17.3 per nm² at 2.70–3.28 Å", "structure": {"cell_A": [[8.326, 0.0, 0.0], [0.0, 8.326, 0.0], [0.0, 0.0, 38.4]], "symbols": "Ti Al Ti Ti C Ti Al Ti Ti C Ti Al Ti Ti C Ti Al Ti Ti C Ti Al Ti Ti C Ti Al Ti Ti C Ti Al Ti Ti C Ti Al Ti Ti C Ti Al Ti Ti C Ti Al Ti Ti C Ti Al Ti Ti C Ti Al Ti Ti C Al Al Ti Al Al Al Ti Al Al Al Ti Al Al Al Ti Al Al Al Ti Al Al Al Ti Al Al Al Ti Al Al Al Ti Al Al Al Ti Al Al Al Ti Al Al Al Ti Al Al Al Ti Al Al Al Ti Al Al Al Ti Al Al Al Ti Al", "substrate_atoms": 60, "positions_from_the_learned_potential_A": [[2.08, 2.08, 7.58], [0.0, 0.0, 7.66], [0.0, 2.08, 9.6], [2.08, 8.33, 9.6], [2.08, 2.08, 9.59], [2.08, 2.08, 11.66], [0.0, 0.0, 11.67], [8.32, 1.98, 13.73], [2.19, 8.32, 13.73], [2.08, 2.08, 13.73], [2.08, 2.08, 15.81], [8.32, 0.01, 15.71], [0.02, 1.61, 17.91], [2.55, 0.02, 17.91], [2.08, 2.08, 17.91], [2.08, 6.25, 7.58], [0.0, 4.17, 7.66], [0.0, 6.24, 9.6], [2.08, 4.16, 9.6], [2.08, 6.24, 9.59], [2.08, 6.25, 11.66], [0.0, 4.17, 11.67], [0.01, 6.35, 13.72], [1.98, 4.17, 13.73], [2.08, 6.25, 13.77], [2.09, 6.25, 15.89], [0.0, 4.17, 15.71], [8.28, 6.76, 17.91], [1.61, 4.14, 17.9], [2.08, 6.25, 18.29], [6.24, 2.08, 7.58], [4.17, 0.0, 7.66], [4.16, 2.08, 9.6], [6.25, 8.33, 9.6], [6.24, 2.08, 9.59], [6.25, 2.08, 11.66], [4.16, 0.0, 11.67], [4.16, 2.18, 13.73], [6.14, 0.01, 13.72], [6.24, 2.08, 13.77], [6.25, 2.08, 15.89], [4.16, 0.0, 15.71], [4.14, 2.56, 17.91], [5.73, 8.28, 17.91], [6.25, 2.08, 18.29], [6.24, 6.25, 7.58], [4.17, 4.17, 7.66], [4.16, 6.24, 9.6], [6.25, 4.16, 9.6], [6.24, 6.24, 9.59], [6.25, 6.25, 11.66], [4.16, 4.17, 11.67], [4.16, 6.14, 13.72], [6.36, 4.16, 13.73], [6.24, 6.25, 13.7], [6.25, 6.25, 15.74], [4.17, 4.16, 15.71], [4.21, 5.73, 17.91], [6.75, 4.21, 17.91], [6.24, 6.25, 17.76], [3.74, 2.91, 30.82], [1.24, 3.75, 30.82], [2.08, 2.08, 28.74], [2.91, 4.58, 28.69], [1.24, 3.74, 26.57], [3.74, 2.91, 26.58], [2.91, 4.58, 24.45], [2.08, 2.08, 24.43], [3.74, 2.92, 22.3], [1.24, 3.74, 22.3], [3.68, 7.08, 20.16], [2.98, 4.56, 20.19], [5.4, 7.91, 30.82], [2.91, 0.42, 30.82], [3.74, 7.07, 28.74], [4.57, 1.25, 28.69], [2.91, 0.41, 26.57], [5.41, 7.91, 26.58], [4.58, 1.25, 24.45], [3.75, 7.08, 24.43], [5.43, 7.9, 22.29], [2.92, 0.42, 22.3], [5.4, 3.68, 20.16], [4.55, 1.18, 20.18], [0.41, 1.25, 30.82], [6.24, 2.08, 30.82], [7.07, 0.41, 28.74], [7.9, 2.91, 28.69], [6.24, 2.08, 26.57], [0.41, 1.25, 26.58], [7.9, 2.91, 24.45], [7.07, 0.41, 24.43], [0.41, 1.24, 22.3], [6.24, 2.08, 22.3], [0.48, 5.4, 20.16], [7.93, 2.98, 20.18], [2.07, 6.24, 30.82], [7.9, 7.08, 30.82], [0.41, 5.41, 28.74], [1.24, 7.91, 28.69], [7.9, 7.07, 26.57], [2.08, 6.24, 26.58], [1.25, 7.9, 24.45], [0.4, 5.41, 24.43], [2.08, 6.24, 22.3], [7.89, 7.06, 22.29], [2.08, 2.08, 20.02], [1.17, 7.93, 20.18], [7.07, 4.58, 30.82], [4.57, 5.41, 30.82], [5.41, 3.74, 28.74], [6.24, 6.24, 28.69], [4.57, 5.41, 26.57], [7.07, 4.58, 26.58], [6.24, 6.24, 24.44], [5.41, 3.75, 24.43], [7.06, 4.59, 22.29], [4.59, 5.43, 22.29], [7.08, 0.48, 20.16], [6.24, 6.24, 19.81]], "relaxed_positions_A": [[2.08, 2.08, 7.58], [0.0, 0.0, 7.66], [0.0, 2.08, 9.6], [2.08, 8.33, 9.6], [2.08, 2.08, 9.59], [2.08, 2.08, 11.66], [0.0, 0.0, 11.67], [8.32, 1.98, 13.75], [2.18, 8.32, 13.75], [2.08, 2.08, 13.75], [2.08, 2.08, 15.86], [8.34, -0.0, 15.73], [0.01, 1.63, 17.95], [2.53, 0.01, 17.95], [2.08, 2.08, 17.95], [2.08, 6.25, 7.58], [0.0, 4.17, 7.66], [0.0, 6.24, 9.6], [2.08, 4.16, 9.6], [2.08, 6.24, 9.59], [2.08, 6.25, 11.66], [0.0, 4.17, 11.67], [0.01, 6.35, 13.74], [1.98, 4.17, 13.75], [2.08, 6.25, 13.79], [2.08, 6.25, 15.93], [-0.0, 4.15, 15.73], [8.27, 6.76, 17.97], [1.63, 4.15, 17.95], [2.08, 6.25, 18.34], [6.24, 2.08, 7.58], [4.17, 0.0, 7.66], [4.16, 2.08, 9.6], [6.25, 8.33, 9.6], [6.24, 2.08, 9.59], [6.25, 2.08, 11.66], [4.16, 0.0, 11.67], [4.17, 2.18, 13.75], [6.14, 0.01, 13.74], [6.25, 2.08, 13.79], [6.25, 2.08, 15.93], [4.17, 0.01, 15.73], [4.15, 2.53, 17.95], [5.72, 8.28, 17.97], [6.24, 2.08, 18.34], [6.24, 6.25, 7.58], [4.17, 4.17, 7.66], [4.16, 6.24, 9.6], [6.25, 4.16, 9.6], [6.24, 6.24, 9.59], [6.25, 6.25, 11.66], [4.16, 4.17, 11.67], [4.16, 6.14, 13.74], [6.35, 4.16, 13.74], [6.25, 6.25, 13.72], [6.25, 6.25, 15.78], [4.15, 4.17, 15.73], [4.21, 5.73, 17.97], [6.76, 4.21, 17.97], [6.24, 6.25, 17.79], [3.74, 2.92, 30.91], [1.24, 3.75, 30.91], [2.08, 2.08, 28.82], [2.91, 4.58, 28.78], [1.25, 3.75, 26.66], [3.74, 2.91, 26.66], [2.9, 4.58, 24.52], [2.08, 2.08, 24.5], [3.74, 2.93, 22.37], [1.23, 3.74, 22.37], [3.67, 7.08, 20.21], [2.98, 4.55, 20.26], [5.41, 7.91, 30.91], [2.91, 0.42, 30.91], [3.75, 7.08, 28.82], [4.58, 1.25, 28.78], [2.91, 0.42, 26.66], [5.41, 7.91, 26.66], [4.58, 1.26, 24.52], [3.75, 7.08, 24.49], [5.43, 7.9, 22.35], [2.93, 0.42, 22.37], [5.41, 3.67, 20.2], [4.55, 1.18, 20.26], [0.41, 1.25, 30.91], [6.24, 2.08, 30.91], [7.08, 0.42, 28.82], [7.91, 2.91, 28.78], [6.24, 2.08, 26.66], [0.41, 1.25, 26.66], [7.9, 2.91, 24.52], [7.08, 0.41, 24.49], [0.42, 1.23, 22.37], [6.24, 2.08, 22.36], [0.49, 5.41, 20.2], [7.93, 2.98, 20.26], [2.08, 6.25, 30.91], [7.9, 7.08, 30.91], [0.42, 5.41, 28.82], [1.25, 7.91, 28.78], [7.91, 7.08, 26.66], [2.08, 6.24, 26.66], [1.25, 7.91, 24.52], [0.4, 5.41, 24.49], [2.08, 6.24, 22.36], [7.89, 7.06, 22.35], [2.08, 2.08, 20.06], [1.18, 7.94, 20.26], [7.07, 4.58, 30.91], [4.57, 5.42, 30.91], [5.41, 3.75, 28.82], [6.24, 6.24, 28.78], [4.58, 5.41, 26.66], [7.07, 4.58, 26.66], [6.24, 6.24, 24.52], [5.41, 3.76, 24.49], [7.06, 4.59, 22.35], [4.59, 5.43, 22.35], [7.08, 0.49, 20.21], [6.24, 6.24, 19.85]], "largest_force_eV_per_A": 0.017}, "run_times": ["structure search with the learned potential PET-MAD and D3 (120 atoms): 190 s on 16 vCPUs (AMD EPYC).", "r²SCAN+rVV10 relaxation of a slab in our DFT code, 7 runs (60 to 120 atoms): 34 to 172 s each on 16 vCPUs (AMD EPYC).", "r²SCAN+rVV10 single point of a slab in our DFT code, 7 runs (60 to 120 atoms): 20 to 171 s each on 16 vCPUs (AMD EPYC)."]}